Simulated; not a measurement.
{"formula": "Sr3Sn2VO9", "space_group": "C2/m", "property": "Mössbauer parameters", "of": {"nucleus": "119Sn"}, "method": {"name": "r²SCAN", "program": "dft", "known_error": "In our tests its isomer shifts missed 27 measured ones by 0.12 mm/s on average, and its splittings were typically a quarter off, and too large for tin(II)."}, "notes": ["The parameters are for atoms at rest. Velocities are for the γ ray of 23.87 keV. They are calculated without the U, on the structure and in the magnetic order that r²SCAN+U gave. The splitting has the sign of eQVzz, for the excited level's tabulated quadrupole moment Q of −132 mb (Stone, IAEA, INDC(NDS)-0833, 2021).", "The hyperfine field rests on the calculated magnetic order, leaves out its orbital and dipolar parts, and isn't given as a value. At Sb in Pd₂MnSb it was 15% too large (Phys. Rev. C 13, OSTI 7362589).", "The isomer shift is against CaSnO₃ or SnO₂, from the density at the nucleus by a straight line that is fitted to the measured shifts of 27 sites. How well it ranks similar crystals hasn't been tested.", "Spin–orbit coupling is left out, which can move the gradients at and beside Sn. In our tests it moved some heavy elements' by next to nothing, and Bi's in Bi₂Se₃ by over half.", "The gradients are those of the magnetic state, whose order, uneven filling of the orbitals or slight distortion can give a site a gradient or an asymmetry that the structure's symmetry forbids.", "The remaining notes are on the crystal's structure and ground state.", "r²SCAN+U can choose the wrong magnetic order, or give one to a crystal that really has none.", "A U can give moments to a compound with one d electron that really has none, as it does the metal SrVO₃, and VO₂, whose ions really pair.", "With a U, an order of the d orbitals can distort a crystal far more than it really does."], "caution": "The crystal's structure or ground state is in some doubt; see the notes after the results.", "structure": {"cell": {"a": 9.739, "b": 5.679, "c": 6.921, "beta": 91.02}, "sites": [["Sr", "2a", 0, 0, 0], ["Sr", "4i", 0.3349, 0, 0.3351], ["Sn", "4i", 0.3307, 0, 0.827], ["V", "2c", 0, 0, 0.5], ["O", "2b", 0, 0.5, 0], ["O", "4e", 0.25, 0.25, 0], ["O", "4i", 0.145, 0, 0.6765], ["O", "8j", 0.095, 0.2465, 0.3491]], "relaxed_in": "r²SCAN+U (U = 1 eV on V)", "starting_structure": "a calculated one from the Alexandria database"}, "values": {"sites": {"Sn": {"isomer_shift_mm_per_s": -0.02, "quadrupole_splitting_mm_per_s": -0.29, "Vzz_1e21_V_per_m2": 3.43, "asymmetry": 0.13, "Vzz_axis": "towards a neighbouring O", "contact_hyperfine_field_T": null}}}, "ground_state": {"method": "r²SCAN+U", "program": "dft", "energy_above_hull_meV_per_atom": 50, "magnetic_order": "antiferromagnetic"}, "notes_on_the_results": {"notes": ["At Sn the calculation gives a contact hyperfine field of size 0.6 T.", "By Löwdin's projections, Sn's valence shell holds 0.72 s and 1.52 p electrons, of which the p orbital along the axis of Vzz holds 0.50 electrons, and the two across it 0.51 each on average. These counts move charge from anions to cations, so they compare only between sites with like neighbours, and to about 0.03 electron. In our tests an imbalance of under 0.2 electron followed the gradient poorly. In a few test crystals an s electron was worth about +3.6 mm/s of shift, and a p electron −0.4.", "The remaining notes are on the crystal's structure and ground state.", "The crystal's relaxation began in space group P-3m1 with 15 atoms in the primitive cell, and didn't keep that symmetry.", "The electrons with a U may settle in several states, and this is the lowest that a search found in this cell."]}, "run_times": {"this_property": ["r²SCAN single point, 3 runs (30 atoms, spin-polarised): from 27 s (24 k-points) to 1.7 min (112 k-points) on 16 vCPUs (AMD EPYC), summing to 3.5 min.", "r²SCAN single point with electric field gradients (30 atoms, 112 k-points, spin-polarised): 65 s on 16 vCPUs (AMD EPYC).", "Together these used 73 vCPU-minutes."]}}